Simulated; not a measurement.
{"formula": "Ag2Cr2O7", "space_group": "P-1", "property": "effective masses", "method": {"name": "r²SCAN without spin–orbit coupling or phonons, as the bare bands' conductivity masses, averaged over each edge's carriers at 300 K", "program": "The DFT code and BoltzTraP2 26.3.1"}, "notes": ["A carrier's mass is the harmonic mean over directions.", "The distance to the next band is the least at one k-point, among the states within 0.1 eV of the edge.", "Coordinates of k are in the reciprocal axes of the conventional cell.", "The remaining notes are on the crystal's structure and ground state.", "A crystal with this formula and space group has been made, but this one began from another, predicted structure, and needn't have the same arrangement of atoms.", "The gap in r²SCAN is typically 20 to 30% too narrow, by our tests."], "caution": "Some of these results are doubtful; see the notes after them.", "structure": {"cell": {"a": 6.791, "b": 6.983, "c": 7.046, "alpha": 66.88, "beta": 81.02, "gamma": 81.09}, "sites": [["Ag", "2i", 0.0636, 0.2349, 0.2458], ["Ag", "2i", 0.3572, 0.4065, 0.7275], ["Cr", "2i", 0.1324, 0.729, 0.2455], ["Cr", "2i", 0.406, 0.8736, 0.8158], ["O", "2i", -0.0172, 0.6178, 0.1671], ["O", "2i", 0.0125, 0.8549, 0.3854], ["O", "2i", 0.2524, 0.9105, 0.0274], ["O", "2i", 0.2826, 0.745, 0.7323], ["O", "2i", 0.304, 0.5548, 0.369], ["O", "2i", 0.4403, 0.1052, 0.6522], ["O", "2i", 0.3842, 0.2617, 0.0973]], "relaxed_in": "r²SCAN", "starting_structure": "a calculated one from the Alexandria database"}, "values": {"electron_mass_mₑ": 4.5, "electron_masses_by_direction_mₑ": {"at 18° from [11−1]": 3.7, "at 16° from [101]": 4.0, "at 15° from [1−1−1]": 7.1}, "electron_density_of_states_mass_mₑ": 6.0, "effective_density_of_conduction_states_at_300_K_per_cm3": 3.7e+20, "conduction_bottom_at": "near k = (−0.2, 0.23, 0.39)", "distance_to_the_next_conduction_band_eV": 0.03, "hole_mass_mₑ": 5.5, "hole_masses_by_direction_mₑ": {"at 10° from b": 3.6, "at 3° from the normal to the bc plane": 4.9, "at 12° from the normal to the ab plane": 14}, "hole_density_of_states_mass_mₑ": 6.5, "effective_density_of_valence_states_at_300_K_per_cm3": 4.2e+20, "valence_top_at": "near k = (0, 0.59, 0.33)", "distance_to_the_next_valence_band_eV": 0.0}, "ground_state": {"method": "r²SCAN", "program": "dft", "energy_above_hull_meV_per_atom": 0, "magnetic_order": "none"}, "notes_on_the_results": {"notes": ["The remaining notes are on the crystal's structure and ground state.", "The crystal's relaxation moved far from the starting structure."], "on_the_method": {"known_error": "We have no test on bands as narrow as its electrons' and holes', whose masses depend strongly on the functional, and whose real carriers often hop as small polarons."}}, "run_times": {"this_property": ["r²SCAN single point with band energies, 5 runs (22 atoms, 36 k-points): from 12 s (bands at 28 k-points) to 81 s (bands at 320 k-points) on 16 vCPUs (Intel Xeon), summing to 3.3 min.", "r²SCAN single point with band energies (22 atoms, 36 k-points, bands at 2 k-points): 16 s on 4 vCPUs (Intel Xeon).", "BoltzTraP2, band interpolation and Boltzmann transport (22 atoms, 12 bands, 357 irreducible k-points): 12 s on 4 vCPUs (AMD EPYC).", "Together these used 55 vCPU-minutes."]}}